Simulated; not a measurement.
{"formula": "Gd2Be2GeO7", "space_group": "P-42_1m", "property": "Bader charges", "method": {"name": "r²SCAN, with Bader's analysis of the density", "program": "our DFT code", "known_error": "In our tests on over 100 crystals, our DFT code's and VASP's mean charges of an element differed by 0.01 e in the median, and by about 0.3 e at most, in perchlorates, where our DFT code's match a calculation with all the electrons."}, "notes": ["Sites are numbered by element in the order of the structure's list, and are given only where an element's atoms differ by 0.05 e or more.", "A Bader charge is not an oxidation state: in a salt it's usually smaller, and in an alloy it also counts how the atoms share the space.", "Our own script averages the atoms' charges, and gives any maximum of the density on a bond between two like atoms of a non-metal or metalloid to those atoms.", "The remaining notes are on the crystal's structure and ground state.", "The gap in r²SCAN is typically 20 to 30% too narrow, by our tests.", "r²SCAN can choose the wrong magnetic order, or give one to a crystal that really has none."], "caution": "The crystal's structure or ground state is in some doubt; see the notes after the results.", "structure": {"cell": {"a": 7.464, "c": 4.826}, "sites": [["Gd", "4e", 0.1588, 0.6588, 0.4957], ["Be", "4e", 0.3653, 0.8653, 0.0451], ["Ge", "2a", 0, 0, 0], ["O", "2c", 0, 0.5, 0.8203], ["O", "4e", 0.3577, 0.8577, 0.7181], ["O", "8f", 0.08, 0.1719, 0.7889]], "relaxed_in": "r²SCAN", "starting_structure": "a measured one from the Crystallography Open Database"}, "values": {"mean_charges_e": {"Gd": 2.21, "Be": 1.75, "Ge": 2.48, "O": -1.49}, "charges_of_unlike_sites_e": {"O1": -1.59, "O2": -1.53, "O3": -1.44}, "mean_basin_volumes_Å3": {"Gd": 14.3, "Be": 1.4, "Ge": 7.2, "O": 13.7}}, "ground_state": {"method": "r²SCAN", "program": "our DFT code", "energy_above_hull_meV_per_atom": 0, "magnetic_order": "antiferromagnetic", "kind_of_order_is_decided_in_this_method": false}, "notes_on_the_results": {"notes": ["The remaining notes are on the crystal's structure and ground state.", "The magnetic order is undecided, since the lowest states are too close to rank with confidence."]}, "run_times": {"this_property": ["Our DFT code, r²SCAN single point with Bader charges (24 atoms, 144 k-points, spin-polarised): 81 s on 16 vCPUs (AMD EPYC)."]}}